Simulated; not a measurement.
{"formula": "BaPtBr5", "space_group": "C2/c", "property": "orbital make-up of the electronic states", "method": {"name": "r²SCAN+rVV10, with Löwdin's projections of the states", "program": "our DFT code", "known_error": "In our tests on 61 crystals, our DFT code and VASP agreed within 0.05 eV on a centre and 1 point on a share nine times in ten, but another choice of orbitals often changes a share by 10 to 60% of itself, and typically moves a centre by 0.1 eV, or by 0.3 for an early metal's d and 0.7 for a metal's p."}, "notes": ["Our DFT code projects the states on free atoms' orbitals, made orthogonal by Löwdin's method, and our own script averages over energy, so counts and shares are approximate.", "A shell's centre is the mean energy of the middle 80% of its filled states, over all its element's atoms, and its marks are the means around their 10% and 90% points. Its count includes its share of the bonds, so a formally empty shell has one too.", "Energies are from the Fermi level, and states are counted down to −12 eV, or −17 for Ba 5p and Br 4p. A shell may have gaps between its marks, so its centre is a mean and needn't be a level. Weight in a distant band can pull a mark far out, and the centre too.", "Densities of states are of both spins, and are converged to about 5%, except beside narrow peaks and in dips. Those at the Fermi level are averaged over about 0.1 eV, so beside a steep edge they take in its tail.", "The rest of the states lies in shells that aren't named, such as most elements' outer s, or in no orbital, as between the atoms. Most metals' empty p shells aren't projected on, so their neighbours' counts and shares take in part of that weight.", "The empty d shell of Ba is projected on for the shares, and not for the counts.", "The d shell of Ba is wide enough to take in part of the neighbours' states, so its weight at the Fermi level can be too high.", "These states are calculated without spin–orbit coupling, which would split Ba 5p, Br 4p and Pt 5d."], "caution": "The crystal's structure or ground state is in some doubt; see the notes after the results.", "values": {"filled_shells": {"Ba 5p": {"electrons_per_atom": 6.0, "centre_eV": -13.01, "lower_mark_eV": -13.1, "upper_mark_eV": -12.9}, "Pt 5d": {"electrons_per_atom": 8.5, "centre_eV": -3.41, "lower_mark_eV": -5.4, "upper_mark_eV": -1.2}, "Br 4p": {"electrons_per_atom": 5.4, "centre_eV": -2.93, "lower_mark_eV": -5.2, "upper_mark_eV": -1.2}}, "states_at_the_fermi_level_per_eV_per_atom": 0.03, "mean_states_per_eV_per_atom_in_ranges_from_the_fermi_level": {"−1.5 to 0 eV": 0.57, "−0.3 to 0 eV": 0.07, "0 to 0.3 eV": 0.073, "0 to 1.5 eV": 0.22}, "shares_at_the_fermi_level_percent": {"Br 4p": 52, "Pt 5d": 41, "the rest": 7}, "states_at_the_fermi_level_per_eV_per_atom_of_its_element": {"Ba 5d": 0.001, "Pt 5d": 0.085, "Br 4p": 0.021}}, "structure": {"cell": {"a": 11.744, "b": 6.857, "c": 11.062, "beta": 113.7}, "sites": [["Ba", "4e", 0, 0.4821, 0.25], ["Pt", "4a", 0, 0, 0], ["Br", "4e", 0, 0.9722, 0.25], ["Br", "8f", 0.1234, 0.3017, 0.5479], ["Br", "8f", 0.1882, 0.1966, 0.1156]], "relaxed_in": "r²SCAN+rVV10", "starting_structure": "a calculated one from the Alexandria database"}, "ground_state": {"method": "r²SCAN+rVV10", "program": "our DFT code", "energy_above_hull_meV_per_atom": 47, "magnetic_order": "none"}, "notes_on_the_results": {"notes": ["Within 1.5 eV of the Fermi level the density of states, per eV and atom and averaged over about 0.1 eV, is highest (1.57) at the lower end of that range. Within 1.5 eV of the Fermi level it is lowest (0.030) at the Fermi level.", "The remaining notes are on the crystal's structure and ground state.", "The crystal's relaxation moved far from the starting structure.", "The crystal's strongest bonds, judged by their lengths, formed layers before its relaxation, and now form a three-dimensional network.", "The ground state's bands, in r²SCAN+rVV10, touch or overlap only slightly, and that functional can close a real gap."]}, "run_times": {"this_property": ["Our DFT code, r²SCAN+rVV10 single point with density of states, 2 runs (14 atoms, 6×6×6 k-mesh, 12×12×12 k-mesh for the density of states): 3.3 to 3.6 min each on 16 vCPUs (Intel Xeon).", "Of these, the runs added for the analysis of the shells (methods run: r²SCAN+rVV10) used 53 vCPU-minutes.", "Of these, the runs added for the analysis of the Fermi level (methods run: r²SCAN+rVV10) used 58 vCPU-minutes.", "A calculation may also rest on runs that weren't added for it."]}}